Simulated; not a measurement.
{"formula": "La2FeCoGe2C", "space_group": "Cm", "property": "magnetic ground state among collinear orders", "method": {"name": "r²SCAN", "program": "dft", "known_error": "On metals of V to Ni other than oxides and halides in our tests, it told rightly whether a magnet has a net moment or is an antiferromagnet in 82 of 96, made strong magnets' net moments 14% too large on average, and gave moments to 13 of 22 that have no magnetic order. Its competing phases and elements may have used one too. Put on one zero, their energies agreed within 0.13 meV per atom in nine of ten, but about one magnetic run in fifty ended in another state."}, "notes": ["The moments are spins alone, and a site's is that within a sphere whose radius is about 0.4 of its atom's shortest bond.", "r²SCAN puts the magnetic metals Cr, Fe and Co too low in energy beside many of their compounds, so one that has been made can seem unstable, most of all where that element is among its competing phases.", "Plain r²SCAN's moments in the antiferromagnetic metals that we tested were about right where the measured ones are large, but 1 to 2 μB too high where those are about 2 μB or less. Plain r²SCAN also gives moments, small or large, to many metals that have no magnetic order."], "caution": "Some of these results are doubtful; see the notes after them.", "structure": {"cell": {"a": 11.26, "b": 4.095, "c": 7.203, "beta": 127.57}, "sites": [["La", "2a", 0, 0, 0], ["La", "2a", 0.1075, 0, 0.5939], ["Fe", "2a", 0.369, 0, 0.2217], ["Co", "2a", 0.7361, 0, 0.3734], ["Ge", "2a", 0.3672, 0, 0.5533], ["Ge", "2a", 0.7378, 0, 0.0388], ["C", "2a", 0.5525, 0, 0.2969]], "relaxed_in": "r²SCAN", "starting_structure": "a calculated one from the Open Quantum Materials Database"}, "values": {"magnetic_order": "antiferromagnetic", "kind_of_order_is_decided_in_this_method": true, "net_moment_μB_per_formula_unit": 0.0, "site_moments_μB": {"Fe": [1.77, -1.77], "Co": [1.04, -1.04], "C": [0.07, -0.07]}, "list_of_orders": [{"order": "the ground state's order (spins opposed in half of the Co–Fe pairs at 3.06 Å, all at 3.57 Å, half at 5.75 Å, all at 5.92 Å, half at 6.55 Å and none at 6.60 Å)", "energy_meV_per_magnetic_atom": -49}, {"order": "spins opposed in half of the Co–Fe pairs at 3.06 Å, all at 3.57 Å, half at 5.75 Å, all at 5.92 Å, half at 6.55 Å and all at 6.60 Å", "energy_meV_per_magnetic_atom": -49}, {"order": "spins opposed in half of the Co–Fe pairs at 3.06 Å, all at 3.57 Å, half at 5.75 Å, none at 5.92 Å, half at 6.55 Å and all at 6.60 Å", "energy_meV_per_magnetic_atom": -42}, {"order": "spins opposed in half of the Co–Fe pairs at 3.06 Å, all at 3.57 Å, half at 5.75 Å, none at 5.92 Å, half at 6.55 Å and none at 6.60 Å", "energy_meV_per_magnetic_atom": -37}, {"order": "spins opposed in all of the Co–Fe pairs at 3.06 Å, all at 3.57 Å, none at 5.75 Å, none at 5.92 Å, all at 6.55 Å and none at 6.60 Å", "energy_meV_per_magnetic_atom": -13.4}, {"order": "Co opposed to Fe (spins opposed in all of the Co–Fe pairs at 3.06 Å, all at 3.57 Å, all at 5.75 Å, all at 5.92 Å, all at 6.55 Å and all at 6.60 Å)", "energy_meV_per_magnetic_atom": 0}]}, "ground_state": {"method": "r²SCAN", "program": "dft", "energy_above_hull_meV_per_atom": 50}, "notes_on_the_results": {"notes": ["By their coarse meshes of k-points, the list's energies can be several meV off.", "Spins are opposed in half of the Co–Fe pairs at 3.10 Å and in all at 3.57 Å. The spins form (111) layers 1.5 Å apart, two up and two down.", "This is the lowest state found from 20 collinear starts. The list's distances and energies, per Fe or Co atom, are from rougher runs with fewer k-points, on the structure relaxed from parallel spins. With the two compared states relaxed and with the full k-points, this state lies 60 meV per Fe or Co atom below the state that parallel spins led to. Some spins of a parallel start turned over by themselves, so there is no relaxed parallel state to compare with. The list leaves out further states, from −3.3 up.", "In its magnetic order, a distortion strains the crystal by up to 0.6% and shifts atoms by up to 0.04 Å, which is averaged out in the structure that is given."]}}